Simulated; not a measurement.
{"formula": "Y2RhAg", "space_group": "P4/mmm", "property": "relaxed structure and formation energy", "method": {"name": "r²SCAN", "program": "dft", "known_error": "On alloys and other crystals with few anions or none in our tests, it missed measured formation enthalpies by 0.05 eV per atom and volumes by 1.5% on average. Its competing phases and elements may have used any of our builds. Put on one zero, their energies agreed within 0.13 meV per atom in nine of ten, but about one magnetic run in fifty ended in another state."}, "notes": ["A learned potential took the relaxation's first steps, and DFT finished it. No distortion of lower symmetry was looked for, except any that an order of spins or orbitals brings, so the crystal may be unstable against one.", "The hull is built from a list of measured and predicted phases of these elements, in the same method. Most of those were relaxed by a learned potential and then loosely by DFT, which in a few left the potential's cell as it was.", "In our tests the cohesive energies of 22 transition metals missed by 0.4 eV per atom on average, and a compound carries its elements' errors in proportion.", "The states at the Fermi level are averaged over about 0.1 eV.", "The formation energy is relative to hcp Y (ferromagnetic in r²SCAN, unlike the real metal; the moments lower that metal by about 40 meV per Y atom), fcc Rh and fcc Ag."], "caution": "Some of these results are doubtful; see the notes after them.", "structure": {"cell": {"a": 3.492, "c": 7.178}, "sites": [["Y", "2g", 0, 0, 0.2308], ["Rh", "1c", 0.5, 0.5, 0], ["Ag", "1d", 0.5, 0.5, 0.5]], "relaxed_in": "r²SCAN", "before_relaxation": {"source": "a calculated one, made by putting other elements into a structure from the Materials Project or the Crystallography Open Database and relaxing it with the learned potential PET-OMat", "space_group": "P4/mmm", "cell": {"a": 3.469, "c": 7.351}, "sites": [["Y", "2g", 0, 0, 0.2323], ["Rh", "1c", 0.5, 0.5, 0], ["Ag", "1d", 0.5, 0.5, 0.5]]}}, "values": {"formation_energy_eV_per_atom": -0.601, "energy_above_hull_meV_per_atom": 2, "cohesive_energy_eV_per_atom": 4.74, "band_gap_eV": 0.0, "states_at_fermi_level_per_eV_per_atom": 0.6, "unenhanced_sommerfeld_coefficient_mJ_per_K2_per_mol_of_atoms": 1.41, "density_g_per_cm3": 7.37, "volume_Å3_per_atom": 21.88, "magnetic_order": "none", "dimensions_of_bonding": 3, "is_polar": false, "nearest_neighbours_Å": {"Y–Rh": 2.97, "Y–Ag": 3.14}, "neighbours": {"Y": "4 Rh at 2.97 Å, 4 Ag at 3.14 Å and 5 Y (1 at 3.31 and 4 at 3.49 Å)", "Rh": "8 Y at 2.97 Å, 4 Rh at 3.49 Å and 2 Ag at 3.59 Å", "Ag": "8 Y at 3.14 Å, 4 Ag at 3.49 Å and 2 Rh at 3.59 Å"}, "lowest_mixture_of_other_formulas": [{"formula": "Y3Rh2Ag", "space_group": "P4/mmm", "share_of_atoms": 0.75, "formation_energy_eV_per_atom": -0.696, "structure_is_from": "OQMD"}, {"formula": "YAg", "space_group": "Pm-3m", "share_of_atoms": 0.25, "formation_energy_eV_per_atom": -0.323, "structure_is_from": "the Materials Project"}], "energy_above_that_mixture_meV_per_atom": 2}, "notes_on_the_results": {"notes": ["Learned potentials relaxed some other structures of this formula and put them higher, and DFT didn't calculate them, so one may still be lower. The nearest is in space group Fm-3m, and is estimated to lie about 20 meV per atom higher.", "The relaxed crystal is itself among the listed phases, one from Alexandria.", "No lower state came from starting with parallel or opposed spins."]}, "run_times": {"relaxation_and_ground_state": ["r²SCAN single point, 11 runs: from 5 s (4 atoms, 100 k-points, spin-polarised) to 27 s (8 atoms, 192 k-points, spin-polarised, light settings) on 4 vCPUs, summing to 1.8 min.", "r²SCAN relaxation (4 atoms, 432 k-points, 4 steps): 8 s on 4 vCPUs (AMD EPYC).", "r²SCAN relaxation (4 atoms, 2,352 k-points, 5 steps): 8 s on 16 vCPUs (AMD EPYC).", "r²SCAN single point with band energies (4 atoms, 486 k-points, bands at 242 k-points): 20 s on 4 vCPUs (Intel Xeon).", "Together these used 11 vCPU-minutes."]}}